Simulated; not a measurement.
{"formula": "NaTl2SbO6", "space_group": "R3", "property": "spin–orbit splittings at the band edges", "method": {"name": "r²SCAN with spin–orbit coupling", "program": "dft", "known_error": "In our tests on 11 semiconductors with no atom heavier than tellurium, r²SCAN's split-off energies were typically 5% under the measured ones (in Carrier and Wei, arXiv:cond-mat/0403409), while its gaps are usually too narrow, and its spin splittings have had only one test against measurement (Sakano et al., arXiv:1205.3005)."}, "notes": ["The bands, and so the gap, were made self-consistent with spin–orbit coupling, with no atom moved.", "Coordinates of k are in the reciprocal axes of the conventional cell."], "caution": "Some of these results are doubtful; see the notes after them.", "structure": {"cell": {"a": 5.602, "c": 14.745}, "sites": [["Na", "3a", 0, 0, 0], ["Tl", "3a", 0, 0, 0.2197], ["Tl", "3a", 0, 0, 0.7241], ["Sb", "3a", 0, 0, 0.5106], ["O", "9b", 0.0041, 0.7265, 0.5979], ["O", "9b", 0.0451, 0.346, 0.1084]], "relaxed_in": "r²SCAN", "starting_structure": "a calculated one from the Alexandria database"}, "values": {"r²SCAN_gap_without_the_coupling_eV": 0.92, "r²SCAN_gap_with_the_coupling_eV": 0.89, "valence_top_at": "near k = (0, 0, 0.25)", "conduction_bottom_at": "Γ", "valence_spin_splitting_meV": 12, "valence_spin_splitting_coefficient_α_eV_Å": 0.07, "conduction_spin_splitting_meV": 0, "conduction_spin_splitting_coefficient_α_eV_Å": 0.11}, "ground_state": {"method": "r²SCAN", "program": "dft", "energy_above_hull_meV_per_atom": 27, "magnetic_order": "none"}, "notes_on_the_results": {"notes": ["r²SCAN's gap with the coupling, 0.89 eV, is well under HSE06's with spin–orbit coupling, 1.71, which can make the spin splittings many times too large.", "Without the coupling, neither edge is a threefold level that lies clear of the other bands, so no split-off energy is given.", "Spins at the valence edge: the band's two branches lie 12 meV apart. The edge lies 0.106 Å⁻¹ from Γ, where time reversal makes them meet, and 4.6 meV higher than the band there. Near Γ they part by 2αk, with a linear coefficient α of 0.07 eV Å along [0 0 1] and under 0.05 across it. The spins keep mostly to one axis, along [0 0 1]. Their component along it makes up 100% of their squared length, with each direction of k weighted by its splitting squared. But the spin–orbit field that splits the branches keeps less to one axis than the spins do, since they follow it more fully along some axes than along others. The field's share, which is the largest α² over the sum of α² along α's three principal axes, is 84%, and counts as the overall share. Rashba's pattern makes up 0% of the spins' squared length, with the same weights.", "Spins at the conduction edge: the band's two branches lie within 1 meV of each other. Near Γ they part by 2αk, with a linear coefficient α of 0.11 eV Å across [0 0 1] and next to nothing along it. The spins circle round the point at right angles to k, in Rashba's pattern. Their component along any one axis makes up at most 50% of their squared length, with each direction of k weighted by its splitting squared. Rashba's pattern makes up 100% of the spins' squared length, with the same weights.", "The remaining notes are on the crystal's structure and ground state.", "At its size, the gap in r²SCAN is typically 20 to 40% too narrow, by our tests, and can be under half the real one."]}, "run_times": {"this_property": ["r²SCAN+SOC single point with band energies (10 atoms, 5×5×5 k-mesh, with a search for the band edges over many further k-points): 13 s on 16 vCPUs (Intel Xeon)."]}}